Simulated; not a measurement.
{"formula": "Ni6RhIr", "space_group": "P-6m2", "property": "magnetocrystalline anisotropy and orbital moments", "method": {"name": "r²SCAN with spin–orbit coupling, in the projected form, by second variation, summed by tetrahedra, without the spins' canting", "program": "dft", "known_error": "On 20 ferromagnetic metals in our tests, given their measured structures and orders, it had the measured easy direction for 16 and the anisotropy constant within a factor of two for 10, but another order can reverse its sign. r²SCAN has no unique form for spins that can tilt. On 60 random magnets with small cells, in the DFT code but with smearing, older PAW data and coarser k-meshes, the spin–orbit part in its multicollinear form, which we trust less, differed from the projected form's by a median of 21%, and had the other sign for 6."}, "notes": ["The anisotropy field is 2K/M, the magnetic hardness is √(K/μ₀M²), and the bound on the energy product is for a coercivity as large as that field.", "With so heavy an element, second variation can be a third off a self-consistent result.", "The anisotropy is for 0 K, and includes the dipolar energy. We haven't tested the orbital moments against measurements.", "An element's sites are numbered as they come in the structure.", "The remaining notes are on the crystal's structure and ground state.", "The magnetic orders were compared without spin–orbit coupling, which is strong on Rh and Ir, and can change which is lowest.", "r²SCAN can give a metal moments that are too large, or that the real one lacks, and can choose the wrong order."], "values": {"anisotropy_constant_MJ_per_m3": 0.87, "anisotropy_energy_meV_per_magnetic_atom": 0.063, "easy_axis": "c", "direction_is_clear_of_the_k_point_error": true, "anisotropy_field_T": 2.5, "magnetic_hardness_parameter": 1.17, "bound_on_the_energy_product_kJ_per_m3": 158, "spin_magnetisation_T": 0.89, "orbital_moments_μB": {"spins along c": {"Ni1": 0.06, "Ni2": 0.055, "Rh": 0.074, "Ir": 0.174}, "spins along a": {"Ni1": 0.052, "Ni2": 0.056, "Rh": 0.074, "Ir": 0.173}}}, "structure": {"cell": {"a": 5.084, "c": 4.133}, "sites": [["Ni", "3j", 0.5022, 0.4978, 0], ["Ni", "3k", 0.8303, 0.1697, 0.5], ["Rh", "1a", 0, 0, 0], ["Ir", "1d", "1/3", "2/3", 0.5]], "relaxed_in": "r²SCAN", "starting_structure": "a calculated one from the Alexandria database"}, "ground_state": {"method": "r²SCAN", "program": "dft", "energy_above_hull_meV_per_atom": 35, "magnetic_order": "ferromagnetic"}, "notes_on_the_results": {"notes": ["Spin–orbit coupling is added to the collinear state by second variation. In r²SCAN the spin moments within atomic spheres are Ni1 0.94, Ni2 0.94, Rh 1.01, Ir 0.86 μB. The magnetic atoms are taken to be those of Ni1, Ni2, Rh and Ir.", "The easy axis is c. Spins at right angles to it, along a, cost 0.063 meV per magnetic atom more, so K = 0.87 MJ/m³, to within about 0.13 from the k-points and how they are summed.", "In meV per magnetic atom, the energy along a less that along c is made of +0.059 from spin–orbit coupling in second variation with smearing, +0.003 from removing the smearing and +0.000 from the dipolar fields between the atoms (without a sample's shape). Half the change in each element's spin–orbit energy is Ni +0.106, Rh −0.003, Ir −0.019. That splits what two elements cause together equally between them, and would add up to the first part if second order were exact. Here the shares add up to +0.084, which is far from it, so they are at best a rough guide to which element causes the anisotropy.", "Orbital moments are means over a site's atoms, projected on orthogonalised (Löwdin) atomic orbitals, in second variation, and positive where parallel to the atom's spin.", "The dipolar part is summed over the spin density of the run without spin–orbit coupling. It leaves out each atom's field on itself, taking an atom to be all the points that lie nearest to it.", "In its projected form, r²SCAN sees the spin density only along the direction that is being tested, so a tilt of the spins away from that direction has no exchange field. Symmetry lets the spins cant when they lie along some of these directions. The projected form leaves out the energy of that canting, which can exceed the whole anisotropy, and reverse its sign.", "The finest k-mesh has 15,552 points. The directions' energies are summed on it by tetrahedra, which have no smearing but converge more slowly with the k-mesh. The density, the spin and orbital moments and the elements' shares have a Gaussian smearing of 0.1 eV. The PAW data and the cutoff, of 627 eV, are the defaults of the DFT code."]}, "run_times": {"this_property": ["r²SCAN single point (8 atoms, 576 k-points, spin-polarised): 59 s on 4 vCPUs (Intel Xeon).", "NumPy and SciPy, dipolar sum over the spin density: 7 s on 4 vCPUs (Intel Xeon).", "r²SCAN single point with force-theorem magnetic anisotropy, continued from the converged state, 2 runs (8 atoms, 576 k-points, spin-polarised): 8.4 min (4,608-point k-mesh for the non-self-consistent bands) and 19 min (15,552-point k-mesh for the non-self-consistent bands) on 4 vCPUs (Intel Xeon).", "Together these used 1.9 vCPU-hours."]}}